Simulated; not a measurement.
{"formula": "AlICl6", "space_group": "P2_1", "property": "electric field gradients and quadrupole couplings", "method": {"name": "r²SCAN+rVV10", "program": "dft", "known_error": "In our tests on 74 crystals, 83 quadrupole couplings of various elements lay typically 10% from the measured ones, and within 25% four times in five, though small ones can be far off."}, "notes": ["The gradients are for atoms at rest. Vzz is the tensor's principal value of largest size. A coupling is the size of eQVzz/h, for the isotope's tabulated quadrupole moment Q (Stone, IAEA, INDC(NDS)-0833, 2021). A site's number counts its element's sites in the structure's order.", "Spin–orbit coupling is left out, which can move the gradients at and beside I. In our tests it moved some heavy elements' by next to nothing, and Bi's in Bi₂Se₃ by over half.", "The remaining notes are on the crystal's structure and ground state.", "The gap of a halide in r²SCAN+rVV10 is typically 25 to 35% too narrow, by our tests.", "With spin–orbit coupling a gap in r²SCAN+rVV10 is usually too narrow, so it needn't be nearer the real one than the gap without."], "caution": "Some of these results are doubtful; see the notes after them.", "values": {"sites": {"Al": {"Vzz_1e21_V_per_m2": -1.84, "asymmetry": 0.73, "isotope": "27Al", "quadrupole_coupling_size_MHz": 6.52, "highest_NQR_line_MHz": 1.8}, "I": {"Vzz_1e21_V_per_m2": -177, "asymmetry": 0.11, "isotope": "127I", "quadrupole_coupling_size_MHz": 2944, "highest_NQR_line_MHz": 881}, "Cl1": {"Vzz_1e21_V_per_m2": 12.1, "asymmetry": 0.04, "Vzz_axis": "towards a neighbouring Al", "isotope": "35Cl", "quadrupole_coupling_size_MHz": 23.9, "highest_NQR_line_MHz": 11.9}, "Cl2": {"Vzz_1e21_V_per_m2": -11.1, "asymmetry": 0.85, "Vzz_axis": "at 89° to its shortest bond (to Al)", "isotope": "35Cl", "quadrupole_coupling_size_MHz": 22.0, "highest_NQR_line_MHz": 12.2}, "Cl3": {"Vzz_1e21_V_per_m2": 11.7, "asymmetry": 0.09, "Vzz_axis": "towards a neighbouring Al", "isotope": "35Cl", "quadrupole_coupling_size_MHz": 23.1, "highest_NQR_line_MHz": 11.5}, "Cl4": {"Vzz_1e21_V_per_m2": 37.1, "asymmetry": 0.2, "Vzz_axis": "towards a neighbouring I", "isotope": "35Cl", "quadrupole_coupling_size_MHz": 73.3, "highest_NQR_line_MHz": 36.9}, "Cl5": {"Vzz_1e21_V_per_m2": -11.6, "asymmetry": 0.87, "Vzz_axis": "at 89° to its shortest bond (to Al)", "isotope": "35Cl", "quadrupole_coupling_size_MHz": 22.9, "highest_NQR_line_MHz": 12.8}, "Cl6": {"Vzz_1e21_V_per_m2": 37.2, "asymmetry": 0.2, "Vzz_axis": "towards a neighbouring I", "isotope": "35Cl", "quadrupole_coupling_size_MHz": 73.5, "highest_NQR_line_MHz": 37.0}}}, "structure": {"cell": {"a": 6.051, "b": 10.849, "c": 6.981, "beta": 97.87}, "sites": [["Al", "2a", 0.0866, 0, 0.0214], ["I", "2a", 0.4856, 0.3423, 0.3063], ["Cl", "2a", 0.1887, 0.1272, 0.8223], ["Cl", "2a", 0.1932, 0.8138, 0.952], ["Cl", "2a", 0.1998, 0.0399, 0.3149], ["Cl", "2a", 0.2004, 0.3868, 0.4917], ["Cl", "2a", 0.2779, 0.4924, 0.0007], ["Cl", "2a", 0.3052, 0.7139, 0.468]], "relaxed_in": "r²SCAN+rVV10", "starting_structure": "a measured one from the Crystallography Open Database"}, "ground_state": {"method": "r²SCAN+rVV10", "program": "dft", "energy_above_hull_meV_per_atom": 9, "magnetic_order": "none"}, "notes_on_the_results": {"notes": ["By Löwdin's projections, Cl1's p orbital along the axis of Vzz holds 1.70 electrons, and the two across it 1.90 each on average; Cl4's p orbital along the axis of Vzz holds 1.32 electrons, and the two across it 1.95 each on average; Cl6's p orbital along the axis of Vzz holds 1.32 electrons, and the two across it 1.95 each on average. These counts move charge from anions to cations, so they compare only between sites with like neighbours, and to about 0.03 electron. In our tests such counts followed large changes of a gradient, but not always those of about 10%.", "Where the asymmetry is near 1, Vzz's sign and axis say little."]}, "run_times": {"this_property": ["r²SCAN+rVV10 single point with electric field gradients (16 atoms, 90 k-points): 15 s on 16 vCPUs (AMD EPYC).", "r²SCAN+rVV10 single point (16 atoms, 90 k-points): 20 s on 16 vCPUs (AMD EPYC).", "Together these used 9.3 vCPU-minutes."]}}